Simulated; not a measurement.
{"subject": "A step of wet etching: the Zn–O bond of Zn(OH)(H₂O)₂–OIn(OH)₂(H₂O), attacked in water by OH⁻, with 3 further water molecules", "context": "The cluster is a free molecule that stands for one site of an oxide of In, Ga, Zn or Sn, such as IGZO or ITO, with no lattice to hold it. A metal starts with at most four neighbours here, fewer than it has in many solids, and so may react far more easily than its film. Its levels include its uptake of water, which is taken to be fast, so they aren't like for like with a nonmetal's. It can take up only the case's own few waters, which it shares with any second metal, so it may still have too few. The etchant is met in TMAH, KOH and ammonia baths. Clusters and etchants are crossed systematically, so this needn't be a workable etch, and one step's rate isn't a film's etch rate.", "cluster_smiles": "[OH][In]([OH])(<-[OH2])[O:2][Zn:1]([OH])(<-[OH2])<-[OH2]", "etchant_smiles": "[OH-:3]", "numbered_atoms": "1 is the centre, 2 leaves it, and 3 or an atom like it attacks. Protons on N, O, S and halogens are free to move, so the names are of the starting forms.", "total_charge": -1, "method": {"search": "A learned potential (OrbMol-v2), with a correction for the solvent that we fitted to DFT, searched at random for the complexes, intermediates and saddles, with protons passing directly or by way of the other molecules. It kept only paths on which the named etchant breaks the named bond, though a water may bind the centre too, and which leave the cluster's other bonds whole. So an attack by another of the molecules, on another bond or on a capping group may be faster. It also left out structures with a further bridge to a metal, which can be much lower. Most of that search ran on a quicker network that we taught to copy the potential, which then refined the lowest. A second search tried more of the waters on each metal, and other ways of sharing them and their protons, at the minima and saddles of the likelier paths, and a third did so again at those that then seemed to decide the barrier. DFT converged those that seemed clearly lower, and ωB97M-V chose among them. B3LYP-D4 binds each of a metal's ligands about 10 kJ/mol more weakly than ωB97M-V. That, and its liking for H₃O⁺, were then allowed for in choosing those forms, the paths and the side wells. All structures are closed shells, so no path by way of radicals, or of the solid's own electrons and holes, was searched.", "structures_and_vibrations": "B3LYP-D4 in PySCF, in a C-PCM continuum of water with SMD's radii (but at least 2 Å for metals), then converged the lowest candidates, followed each saddle downhill to both its ends by relaxations in short steps, and gave the vibrations, by differences of its forces. Its basis is def2-SVP on H to F, and def2-TZVP on heavier atoms without the main groups' f functions, with diffuse functions on N, chalcogens and halogens. Every structure, vibration and energy here is from DFT or beyond. ", "energies": "Final energies are single points by PySCF, in the def2-TZVPD basis with density fitting, in SMD's continuum of water at 25 °C, with SMD18's radii for Br and I and at least 2 Å for each metal. Elements past Kr have def2's scalar-relativistic core potentials, and there is no other relativity, no spin–orbit coupling and no counterpoise correction. The second continuum is C-PCM, with 1.2 times the van der Waals radii (1.32 Å for H, and at least 2.4 Å for metals) and no surface tensions. The values in a vacuum are on the same structures. There most ions with two or more negative charges don't bind their last electrons, which only the basis holds in. CCSD(T) is a composite estimate of its basis limit in a vacuum, with ωB97M-V's solvation energy added: Hartree–Fock in quadruple zeta, MP2's correlation extrapolated from triple and quadruple zeta (both by PySCF), and Psi4's DLPNO-CCSD(T) less its local MP2 in triple zeta, with its normal cut-offs, but for a tight one on pairs and looser ones on triples. The bases are jun-cc-pV(n+d)Z for H, B to F and Al to Cl, cc-pwCVnZ for the d block, and aug-cc-pwCVnZ less its highest diffuse shell for the heavier p block, with core potentials from Cu on. The d block's outer cores and the heavier p block's d shells are correlated, and other cores are frozen. On 14 small reactions of ours, the local approximation was 0.014 eV (0.6% of their mean size) from canonical CCSD(T) on average, and at most 0.04 eV (3%), and bound every complex a little too weakly.", "charges_and_bond_orders": "Charges, Wiberg's bond orders (both in intrinsic atomic orbitals) and frontier levels are ωB97M-V's in SMD. Atoms are numbered by their lines in that point's own structure, and angles are in degrees.", "free_energies": "A free energy adds to each method's energy the zero-point and thermal terms of a rigid rotor and harmonic oscillator, with Grimme's free-rotor entropy for soft modes, at 1 mol/L. Each state is the lowest arrangement that was found for it, with no symmetry number or entropy of conformers, so values are for one bond. Changes of conformer and of hydrogen bonds, the moves of protons away from an intermediate's centre or within the reactants' and products' complexes, and a metal's uptake of water are all taken to be fast.", "barriers_and_rates": "The barrier is the largest rise in free energy along the path, from the separate reactants, their complex, or any intermediate that is reached before that rise's top. B3LYP-D4, with estimated thermal terms, judges which minima off the path are so reached. But where such a minimum seemed deep enough to raise the barrier, and its way in lay within about 30 kJ/mol of that top, ωB97M-V at 25 °C settles it for all methods. Every method's barrier is along the path that is lowest by ωB97M-V, which needn't be its own lowest. Rates are Eyring's, with no tunnelling or recrossing. The continuum is that of pure water at 25 °C at every temperature, which is a rough stand-in for a hot or concentrated bath, and its own entropy is counted in the energy. Bringing molecules together costs a gas's entropy here, so a barrier from the separate reactants probably grows too fast with temperature, by roughly 15 kJ/mol in 100 K, and these rates give no reliable activation energy."}, "known_errors": "These calculations missed their check against measurements, in every method. On 31 measured rates of molecules in water, ωB97M-V's barriers are 13 kJ/mol (17%) off on average, which is over a hundredfold in rate. It orders 49 of 53 clearly different pairs of molecules' rates rightly, but its differences are about as far off as the measured ones are large. Against 19 etch rates of Si, Ge and their compounds, each taken as one site's barrier, it's 27 kJ/mol (30%) off, and orders only 16 of 21 clear pairs rightly, so it doesn't predict selectivities. Its 22 activation energies are 30 kJ/mol (51%) too low on average. No molecule tested an oxidation, fluoride's attack on Si, or any bond of Si or Ge but Si–O, and nothing tested HfO₂, ZrO₂, a low-k film or any III–V compound but AlN. For metals, ωB97M-V's barriers are 15 kJ/mol (29%) too low on average for eight exchanges on dissolved Al and Ga. Against nine etch rates of metals' oxides they are 44 (54%) too low, and order only 8 of 14 clear pairs rightly. Water's own path also runs in such a bath, so a barrier above water's doesn't mean that this etchant slows the step. In our own tests, three new searches in place of the one, with an earlier and less thorough way of following them up, moved 102 barriers by 4 kJ/mol (6%) on average, 13 of them by over 10, and by at most 26. Converging and vibrating the structures again in a triple-zeta basis on every atom moved 21 smaller cases' barriers by 1.2 kJ/mol (1.4%) on average, and by at most 4. The forces leave out the grid's response. Adding it, on a finer grid, moved 34 structures' free energies by 0.3 kJ/mol on average (0.4% of a typical barrier), and by at most 3.", "separate_reactants": {"about": "The zero of every level is the cluster alone at 1 mol/L, and the etchant together with its waters at 1 mol/L, each in the continuum. The cluster's form has OH(In) and OH(In)(Zn) in place of the named form's O(In)(Zn) and OH₂(In), since none was found that is clearly lower by ωB97M-V. Its metal has taken up no more water there, so the other levels include any that it then binds.", "cluster": {"centre": "Zn2", "centre's_charge": 1.56, "centre's_neighbours": [{"atoms": "Zn2–O5", "group": "OH(In), which leaves", "length_ang": 1.995, "bond_order": 0.16, "charge": -1.03, "hydrogen_bonds_accepted": 0}, {"atoms": "Zn2–O1", "group": "OH", "length_ang": 1.892, "bond_order": 0.28, "charge": -1.2, "hydrogen_bonds_accepted": 0, "angle_from_the_leaving_atom": 127}, {"atoms": "Zn2–O3", "group": "OH₂", "length_ang": 2.065, "bond_order": 0.12, "charge": -0.85, "hydrogen_bonds_accepted": 0, "angle_from_the_leaving_atom": 99}, {"atoms": "Zn2–O4", "group": "OH₂", "length_ang": 2.064, "bond_order": 0.12, "charge": -0.85, "hydrogen_bonds_accepted": 0, "angle_from_the_leaving_atom": 97}], "highest_filled_eV": -10.295, "lowest_empty_eV": 0.027}, "etchant_with_its_waters": {"molecules": "OH⁻ + 3 H₂O", "highest_filled_eV": -9.85}}, "mechanism": "hydrolysis, in which the metal's uptake of water isn't counted as a step of its own", "lowest_path_found": [{"point": "the reactants' complex", "molecules": "InZnH₁₀O₈⁻ + 3 H₂O", "free_energy_at_25_C_kJ_per_mol": {"ωB97M-V": -39.8, "PBE0-D3(BJ)": -34.2, "r²SCAN-D4": -49.6, "LC-ωPBE-D3(BJ)": -29.8, "ωB97M-V in C-PCM": -65.7}, "energy_without_thermal_terms_by_ωB97M-V_kJ_per_mol": -128.2, "centre": "Zn6", "centre's_charge": 1.54, "centre's_neighbours": [{"atoms": "Zn6–O5", "group": "OH(In), which leaves", "length_ang": 2.017, "bond_order": 0.14, "charge": -1.04, "hydrogen_bonds_accepted": 0}, {"atoms": "Zn6–O7", "group": "OH", "length_ang": 1.952, "bond_order": 0.21, "charge": -1.09, "hydrogen_bonds_accepted": 1, "angle_from_the_leaving_atom": 98}, {"atoms": "Zn6–O8", "group": "OH", "length_ang": 1.933, "bond_order": 0.24, "charge": -1.1, "hydrogen_bonds_accepted": 1, "angle_from_the_leaving_atom": 113}, {"atoms": "Zn6–O9", "group": "OH₂", "length_ang": 2.093, "bond_order": 0.12, "charge": -0.88, "hydrogen_bonds_accepted": 0, "angle_from_the_leaving_atom": 103}]}, {"point": "saddle 1", "what": "Between the two ends of its descents, Zn6–O5 breaks.", "unstable_mode_per_cm": "114i", "that_mode_mostly_changes": ["O5–Zn6"], "free_energy_at_25_C_kJ_per_mol": {"ωB97M-V": 8.0, "PBE0-D3(BJ)": 11.1, "r²SCAN-D4": 1.0, "LC-ωPBE-D3(BJ)": 18.9, "ωB97M-V in C-PCM": -10.6}, "energy_without_thermal_terms_by_ωB97M-V_kJ_per_mol": -78.6, "centre": "Zn6", "centre's_charge": 1.54, "centre's_neighbours": [{"atoms": "Zn6–O5", "group": "OH(In), which leaves", "length_ang": 2.562, "bond_order": 0.04, "charge": -0.97, "hydrogen_bonds_accepted": 1}, {"atoms": "Zn6–O7", "group": "OH₂", "length_ang": 2.127, "bond_order": 0.11, "charge": -0.85, "hydrogen_bonds_accepted": 0, "angle_from_the_leaving_atom": 81}, {"atoms": "Zn6–O8", "group": "OH", "length_ang": 1.95, "bond_order": 0.21, "charge": -1.11, "hydrogen_bonds_accepted": 1, "angle_from_the_leaving_atom": 92}, {"atoms": "Zn6–O9", "group": "OH₂", "length_ang": 2.149, "bond_order": 0.11, "charge": -0.85, "hydrogen_bonds_accepted": 0, "angle_from_the_leaving_atom": 67}, {"atoms": "Zn6–O10", "group": "OH", "length_ang": 1.951, "bond_order": 0.22, "charge": -1.12, "hydrogen_bonds_accepted": 1, "angle_from_the_leaving_atom": 141}], "other_imaginary_modes_counted_as_real_per_cm": ["66i"]}, {"point": "the products' complex", "molecules": "InH₄O₄⁻ + ZnH₆O₄ + 3 H₂O", "free_energy_at_25_C_kJ_per_mol": {"ωB97M-V": -16.8, "PBE0-D3(BJ)": -20.1, "r²SCAN-D4": -25.8, "LC-ωPBE-D3(BJ)": -10.7, "ωB97M-V in C-PCM": -32.2}, "energy_without_thermal_terms_by_ωB97M-V_kJ_per_mol": -106.1, "centre": "Zn6", "centre's_charge": 1.53, "centre's_neighbours": [{"atoms": "Zn6–O5", "group": "OH(In), which leaves", "length_ang": 3.744, "bond_order": 0, "charge": -0.9, "hydrogen_bonds_accepted": 2}, {"atoms": "Zn6–O7", "group": "OH₂", "length_ang": 2.091, "bond_order": 0.11, "charge": -0.86, "hydrogen_bonds_accepted": 0}, {"atoms": "Zn6–O8", "group": "OH", "length_ang": 1.937, "bond_order": 0.23, "charge": -1.14, "hydrogen_bonds_accepted": 1}, {"atoms": "Zn6–O9", "group": "OH₂", "length_ang": 2.058, "bond_order": 0.13, "charge": -0.88, "hydrogen_bonds_accepted": 0}, {"atoms": "Zn6–O10", "group": "OH", "length_ang": 1.923, "bond_order": 0.24, "charge": -1.12, "hydrogen_bonds_accepted": 1}]}], "barrier": {"at_25_C_kJ_per_mol": {"ωB97M-V": 47.8, "PBE0-D3(BJ)": 45.3, "r²SCAN-D4": 50.6, "LC-ωPBE-D3(BJ)": 48.7, "ωB97M-V in C-PCM": 55.1}, "range_over_the_methods_kJ_per_mol": 9.8, "that_range_as_percent_of_ωB97M-V's_barrier": 20, "by_ωB97M-V_it_runs": "from the reactants' complex to saddle 1", "its_parts_by_ωB97M-V_kJ_per_mol": {"energy_in_a_vacuum": 60.5, "the_continuum": -10.9, "zero_point_energy": -1.4, "thermal_enthalpy": -0.4, "minus_T_times_entropy": 0.0}, "the_same_rise_by_the_structures'_B3LYP-D4_kJ_per_mol": 47.1}, "rates": [{"celsius": 25, "barrier_by_ωB97M-V_kJ_per_mol": 47.8, "log10_of_the_rate_per_second_with_1_mol_per_L_of_etchant": {"ωB97M-V": 4.4, "PBE0-D3(BJ)": 4.9, "r²SCAN-D4": 3.9, "LC-ωPBE-D3(BJ)": 4.3, "ωB97M-V in C-PCM": 3.1}}, {"celsius": 80, "barrier_by_ωB97M-V_kJ_per_mol": 48.1, "log10_of_the_rate_per_second_with_1_mol_per_L_of_etchant": {"ωB97M-V": 5.7, "PBE0-D3(BJ)": 6.1, "r²SCAN-D4": 5.3, "LC-ωPBE-D3(BJ)": 5.6, "ωB97M-V in C-PCM": 4.7}}], "net_reaction": {"about": "That bond's reaction with the neutral reagent, between separate molecules in the continuum with no explicit water, each at 1 mol/L but for water, which is pure. The form of [OH][Zn](<-[OH2])(<-[OH2])[O][In]([OH])([OH])<-[OH2] that is used has OH(In) and OH(In)(Zn) in place of the named form's O(In)(Zn) and OH₂(In), since none was found that is clearly lower by ωB97M-V. Against eight measured equilibria, ωB97M-V's net reactions are 28 kJ/mol (109%) too favourable for the four in which HF replaces a borate's OH, and 6 (47%) off on average for the rest.", "smiles": "O + [OH][Zn](<-[OH2])(<-[OH2])[O][In]([OH])([OH])<-[OH2] >> [OH][In]([OH])([OH])<-[OH2] + [OH][Zn]([OH])(<-[OH2])<-[OH2]", "free_energy_at_25_C_kJ_per_mol": {"ωB97M-V": 57.3, "PBE0-D3(BJ)": 64.5, "r²SCAN-D4": 64.8, "LC-ωPBE-D3(BJ)": 61.2, "CCSD(T)": 54.2, "ωB97M-V in C-PCM": 79.0}, "energy_without_thermal_terms_by_ωB97M-V_kJ_per_mol": 100.3}, "starts_in_the_search": 11136, "series": ["Zn(OH)(H₂O)₂ bound to a metal through O, in which what changes is the group that leaves", "Zn(OH)(H₂O)₂–OIn(OH)₂(H₂O) with each etchant"], "structures_ang": {"the separate cluster": ["O -0.963 1.696 3.061", "Zn -0.475 0.694 1.532", "O 1.407 -0.132 1.733", "O -1.546 -1.022 1.121", "O -0.326 1.356 -0.344", "In 0.447 -0.054 -1.745", "O 0.834 0.687 -3.608", "O 2.078 -0.802 -0.687", "O -1.106 -1.399 -1.400", "H -1.782 2.187 2.902", "H 1.758 -0.433 0.825", "H 1.451 -0.904 2.319", "H 0.118 2.216 -0.406", "H -2.498 -0.946 1.291", "H -0.008 0.839 -4.066", "H 2.913 -0.426 -1.006", "H -1.442 -1.255 0.132", "H -0.860 -2.301 -1.656"], "the reactants' complex": ["O 2.160 0.045 3.310", "In 1.058 0.495 1.618", "O 0.407 2.435 1.119", "O 3.009 1.183 0.464", "O 0.961 -0.822 -0.056", "Zn 0.530 0.161 -1.764", "O 2.261 1.028 -2.007", "O -0.583 -0.871 -2.962", "O -0.754 1.685 -1.125", "O -2.674 0.391 0.273", "O -2.393 -1.852 -1.347", "O -1.067 -2.632 0.996", "O -0.875 -0.205 2.219", "H 3.065 0.373 3.198", "H 1.177 3.008 0.983", "H 2.770 1.162 -0.536", "H 3.731 0.544 0.573", "H 2.186 1.885 -2.451", "H -0.072 -1.563 -3.406", "H -3.112 -2.263 -1.848", "H -1.547 1.254 -0.703", "H -0.301 2.113 -0.332", "H 0.328 -1.536 0.149", "H -2.689 -0.432 -0.267", "H -1.713 -1.524 -2.026", "H -1.090 -1.803 1.540", "H -1.623 -2.440 0.211", "H -2.065 0.186 1.034", "H -1.085 -0.007 3.143"], "saddle 1": ["O 0.502 -2.948 2.653", "In -0.357 -1.616 1.329", "O -2.429 -1.471 1.431", "O 0.294 -2.140 -0.593", "O 0.232 0.369 1.498", "Zn 0.522 1.527 -0.768", "O 1.888 -0.083 -1.029", "O 1.800 2.799 -0.024", "O -1.352 1.991 0.176", "O -0.118 1.419 -2.608", "O -3.056 0.081 -0.679", "O -1.285 -0.983 -2.529", "O 3.171 0.948 1.240", "H 0.033 -2.901 3.500", "H -2.827 -2.354 1.418", "H 0.611 -3.055 -0.640", "H 1.387 -0.941 -0.897", "H 2.496 0.003 -0.264", "H 1.355 3.437 0.552", "H 1.157 0.441 1.787", "H -1.030 1.554 0.998", "H -2.036 1.354 -0.179", "H -0.833 2.056 -2.748", "H -2.508 -0.325 -1.396", "H -2.905 -0.522 0.100", "H -0.832 -0.092 -2.619", "H -0.727 -1.474 -1.877", "H 4.109 1.162 1.341", "H 2.737 1.761 0.827"], "the products' complex": ["O 0.286 -3.155 2.784", "In -0.408 -1.579 1.651", "O -2.432 -1.133 1.847", "O 0.027 -1.985 -0.352", "O 0.535 0.253 2.032", "Zn 0.803 1.565 -1.464", "O 1.794 -0.255 -1.182", "O 2.288 2.704 -0.967", "O -0.508 1.738 0.113", "O -0.322 1.352 -3.008", "O -2.865 0.477 -0.275", "O -1.606 -0.914 -2.310", "O 2.998 0.989 1.033", "H 0.054 -3.008 3.714", "H -2.957 -1.948 1.861", "H 0.299 -2.908 -0.473", "H 2.389 -0.078 -0.420", "H 1.152 -0.968 -0.868", "H 1.986 3.596 -0.744", "H 0.340 0.553 2.933", "H -0.128 1.243 0.901", "H -1.402 1.325 -0.046", "H 0.203 1.289 -3.818", "H -2.545 -0.054 -1.043", "H -2.791 -0.142 0.502", "H -1.105 -0.111 -2.630", "H -1.008 -1.345 -1.653", "H 2.783 1.736 0.412", "H 2.140 0.764 1.468"]}, "run_times": ["search by a learned potential (OrbMol-v2) plus a model of solvation (29 atoms): 738 s on 32 vCPUs (AMD EPYC).", "convergence of saddles, with the descents to their ends, by B3LYP-D4 in C-PCM water, in PySCF, 2 runs (29 atoms): 628 to 789 s each on 16 vCPUs (AMD EPYC).", "relaxation of the lowest candidates by B3LYP-D4 in C-PCM water, in PySCF, 2 runs (29 atoms): 485 to 554 s each on 16 vCPUs (AMD EPYC, Intel Xeon).", "search by a learned potential (OrbMol-v2) plus a model of solvation, 8 runs (11 to 29 atoms): 84 to 786 s each on 16 vCPUs (AMD EPYC, Intel Xeon).", "vibrations by B3LYP-D4 in C-PCM water, in PySCF, 3 runs (29 atoms): 927 to 1,211 s each on 32 vCPUs (AMD EPYC, Intel Xeon).", "def2-TZVPD single points in PySCF, in four functionals in SMD water, and in ωB97M-V also in C-PCM and a vacuum, 4 runs (29 atoms): 917 to 1,095 s each on 8 vCPUs (AMD EPYC).", "relaxation of the lowest candidates by B3LYP-D4 in C-PCM water, in PySCF (18 atoms): 431 s on 8 vCPUs (AMD EPYC).", "vibrations by B3LYP-D4 in C-PCM water, in PySCF (18 atoms): 409 s on 16 vCPUs (AMD EPYC).", "relaxation of the lowest candidates by B3LYP-D4 in C-PCM water, in PySCF, 4 runs (3 to 11 atoms): 17 to 191 s each on 4 vCPUs (AMD EPYC, Intel Xeon).", "vibrations by B3LYP-D4 in C-PCM water, in PySCF, 4 runs (3 to 11 atoms): 7 to 200 s each on 4 vCPUs (AMD EPYC).", "search by a learned potential (OrbMol-v2) plus a model of solvation, 2 runs (3 to 10 atoms): 10 to 211 s each on 4 vCPUs (AMD EPYC).", "def2-TZVPD single points in PySCF, in four functionals in SMD water, and in ωB97M-V also in C-PCM and a vacuum, 5 runs (3 to 18 atoms): 18 to 536 s each on 4 vCPUs (AMD EPYC)."]}